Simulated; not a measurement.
{"formula": "La2Bi4O9", "space_group": "C2", "property": "Seebeck coefficient against doping and temperature", "of": {"carriers": "holes"}, "method": {"name": "Boltzmann equation at a constant relaxation time, on HSE06's bands with spin–orbit coupling, as our own script fitted them to its levels and r²SCAN's", "program": "The DFT code and BoltzTraP2 26.3.1", "known_error": "In our only tests with gaps over 1 eV in r²SCAN, on three oxides and TiCoSb, whose gaps reach 2.2 eV, it fell short of all 14 measured coefficients, typically by a third. Our checks add no k-points between the lines that a note describes, so a value can occasionally be off by several times what they show, above all where many bands cross near an edge, as in a supercell."}, "notes": ["Each mass is that of one parabolic band with as many holes and the same conductivity or Seebeck coefficient.", "While one sign of carrier conducts, the coefficient depends on how the relaxation time changes with energy, and not on its length. The second set of values has scattering in proportion to the density of states, which in doped crystals missed measurements by more, nearly always falling short, and sometimes had the wrong sign.", "The highest power factor is sought among the dopings of 10¹⁷ to 10²¹ per cm³ that give the coefficient the carriers' own sign, and leave the Fermi level within 0.5 eV of the gap.", "Doping only moves the Fermi level in the static crystal's bands, which is crude at 10²¹ per cm³. Phonon drag and polarons are left out, and whether the crystal can be so doped or so heated isn't calculated.", "The remaining notes are on the crystal's structure and ground state.", "The gap in r²SCAN is typically 20 to 30% too narrow, by our tests."], "caution": "Some of these results are doubtful; see the notes after them.", "structure": {"cell": {"a": 18.259, "b": 4.041, "c": 6.92, "beta": 97.52}, "sites": [["La", "4c", 0.2437, 0, 0.751], ["Bi", "4c", 0.0774, 0.5328, 0.8745], ["Bi", "4c", 0.0857, 0.997, 0.347], ["O", "2a", 0, 0.9271, 0], ["O", "4c", 0.1024, 0.9452, 0.6813], ["O", "4c", 0.1066, 0.5106, 0.2102], ["O", "4c", 0.1959, 0.4992, 0.9106], ["O", "4c", 0.2016, 0.0071, 0.3874]], "relaxed_in": "r²SCAN", "starting_structure": "a calculated one from the Alexandria database"}, "values": {"net_doping_per_cm3": [1e+18, 1e+19, 1e+20, 1e+21], "seebeck_coefficient_microvolt_per_K": {"300 K": [637, 439, 241, 60], "600 K": [691, 492, 294, 91], "900 K": [714, 516, 317, 111]}, "seebeck_coefficient_with_scattering_by_density_of_states_microvolt_per_K": {"300 K": [630, 432, 234, 76], "600 K": [697, 498, 300, 106], "900 K": [721, 522, 323, 116]}, "seebeck_coefficient_by_axis_microvolt_per_K": {"best conducting": {"300 K": [640, 441, 244, 65], "600 K": [695, 496, 298, 93], "900 K": [715, 517, 317, 108]}, "second": {"300 K": [621, 422, 221, 7], "600 K": [659, 460, 261, 67], "900 K": [705, 506, 309, 139]}, "third": {"300 K": [null, null, null, null], "600 K": [null, null, null, null], "900 K": [null, null, null, null]}}, "conductivity_over_relaxation_time_1e18_per_ohm_m_s": {"300 K": [0.013, 0.13, 1.3, 12], "600 K": [0.012, 0.12, 1.2, 11], "900 K": [0.011, 0.11, 1.1, 9.7]}, "conductivity_over_relaxation_time_by_axis_1e18_per_ohm_m_s": {"best conducting": {"300 K": [0.034, 0.34, 3.4, 32], "600 K": [0.032, 0.32, 3.2, 30], "900 K": [0.03, 0.3, 2.9, 26]}, "second": {"300 K": [0.0057, 0.057, 0.56, 3.1], "600 K": [0.0042, 0.042, 0.41, 2.6], "900 K": [0.0034, 0.034, 0.33, 2.6]}, "third": {"300 K": [null, null, null, null], "600 K": [null, null, null, null], "900 K": [null, null, null, null]}}, "fermi_level_below_the_valence_band_top_eV": {"300 K": [-0.14, -0.08, -0.01, 0.11], "600 K": [-0.32, -0.2, -0.07, 0.1], "900 K": [-0.51, -0.33, -0.15, 0.08]}, "conductivity_mass_in_electron_masses": {"300 K": [2.1, 2.1, 2.2, 2.4], "600 K": [2.3, 2.3, 2.3, 2.6], "900 K": [2.6, 2.6, 2.6, 2.9]}, "seebeck_mass_in_electron_masses": {"300 K": [3.0, 3.0, 2.9, 2.0], "600 K": [2.3, 2.3, 2.2, 1.6], "900 K": [1.8, 1.8, 1.8, 1.4]}, "highest_power_factor_over_relaxation_time_1e10_W_per_m_K2_s": {"300 K": 8.7, "600 K": 14, "900 K": 16}, "doping_at_that_power_factor_per_cm3": {"300 K": 2e+20, "600 K": 4e+20, "900 K": 4e+20}, "seebeck_coefficient_at_that_power_factor_microvolt_per_K": {"300 K": 167, "600 K": 180, "900 K": 189}, "gap_of_these_bands_eV": 2.49}, "ground_state": {"method": "r²SCAN", "program": "dft", "energy_above_hull_meV_per_atom": 58, "magnetic_order": "none"}, "notes_on_the_results": {"notes": ["The bands are r²SCAN's, corrected by a fit to HSE06's own levels at 37 k-points. Near the edges the fit misses a point that is left out of it by about 3 meV, on average.", "The bands have a gap of 2.49 eV, against a gap of 1.91 eV in r²SCAN with spin–orbit coupling. HSE06 places f bands only roughly, so these results would be unreliable if the narrow f bands of La lay near a band edge, which this calculation doesn't tell.", "Within 0.3 eV of their top, the valence bands have maxima at the zone-boundary point k = (0.5, 0.5, 0) (one valley). Here k is in the reciprocal axes of the conventional cell. Valleys with a barrier of under 15 meV between them count as one. Where two bands cross, the interpolation can make the crossing look like a valley.", "The sums count the calculated bands' states within 1.2 eV of the band edges, with BoltzTraP2's limit on the Fermi function's argument (fd._FD_XMAX) set to 60. For the second set, our script finds the mean squared velocity at each energy in bins of 0.005 meV, on up to eight randomly shifted k-meshes.", "BoltzTraP2 interpolated the bands from 472 k-points that symmetry leaves distinct, and misses further points near the edges by about 1 meV. The crystal's lattice planes lie up to 9.1 Å apart, so each k-point near a band edge was put on a line of 12 across the zone, at right angles to those planes. As a check, the sums were repeated with lines of half as many, and with a Fourier series that is smoother from one line to the next, each time with other random shifts. That changes the given tables of Seebeck coefficients and conductivities by 4% or less, with a coefficient's size taken as at least 86 μV/K and at most 500. Any that it changes by over 5%, or doesn't give, is null, as is an axis's coefficient wherever its conductivity is. So is any mass or power factor that rests on one, or itself changes by over 10%, or whose best doping isn't settled. The values along an axis are null wherever it conducts under 2% as well as the best, since the fit's errors of a few meV can exceed the bands' own dispersion along it.", "The values without an axis are for grains of all orientations side by side. In so low a symmetry the axes are the conductivity's principal ones, which are found anew at each doping and temperature. It can conduct under 5% as well along the third as it does at best, so the coefficient there is of little use."]}, "run_times": {"this_property": ["r²SCAN+SOC single point with band energies, 8 runs (15 atoms, 36 k-points): from 17 s (bands at 4 k-points) to 3.1 min (bands at 99 k-points) on 16 vCPUs, summing to 11 min.", "Gaussian-process model of a hybrid's correction to the bands, 3 runs: 1 to 2 s each on 4 vCPUs (AMD EPYC), summing to 4 s.", "HSE06+SOC single point with band energies, 2 runs (15 atoms, 16 k-points, light settings): 5.4 min (bands at 12 k-points) and 7.0 min (bands at 18 k-points) on 16 vCPUs (AMD EPYC).", "BoltzTraP2, band interpolation and Boltzmann transport, 3 runs (15 atoms, 14 bands): from 12 s (239 irreducible k-points) to 20 s (472 irreducible k-points) on 4 vCPUs (AMD EPYC), summing to 44 s.", "BoltzTraP2, band interpolation and search for valleys (15 atoms, 14 bands, 181 irreducible k-points): 2 s on 4 vCPUs (AMD EPYC).", "Together these used 6.2 vCPU-hours."]}}